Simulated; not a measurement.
{"formula": "BaCu2SnS4", "space_group": "P3_121", "property": "point defect", "of": {"defect": "Cu on Ba's site"}, "method": {"name": "r²SCAN supercell at one k-point, searched from several starting structures in PBEsol, corrected for its size, and set against HSE06's band edges", "program": "VASP 6.6.1, with our DFT code for the band edges and the permittivity, and pydefect 0.10.1 for the correction"}, "notes": ["Charges from +1 to −3 were calculated, in a supercell of 72 atoms whose images lie 11.1 Å apart. There, at one mean-value k-point, away from Γ, VASP relaxed 16 defect structures with PBEsol, and then, with r²SCAN, the best at each charge that the defect held. A relaxation stops, often at its first step in the second functional, once it is predicted to gain under 4 meV more in the first or 8 meV in the second, and that gain is counted. One that runs out of steps may have up to 50 meV left. The size correction (after Kumagai and Oba) uses a static permittivity of 11.2 to 11.8 by axis.", "Where Cu has a partly filled d or f shell, its levels are less sure, since r²SCAN misplaces such a shell.", "The remaining notes are on the crystal's structure and ground state.", "r²SCAN puts Cu's and Ag's filled d levels too high, so such a compound's gap is typically 0.6 to 1.1 eV too narrow, and can close."], "caution": "Some of these results are doubtful; see the notes after them.", "values": {"host_band_gap_eV": 1.6, "stable_charges": [0, -1], "transition_levels": [{"charges": "0/-1", "above_valence_band_eV": 0.07, "below_conduction_band_eV": 1.53, "kind": "shallow acceptor"}], "formation_energy_with_fermi_level_at_valence_band_top_eV": {"0": 2.1, "-1": 2.17, "-2": 4.42, "-3": 5.44}, "formation_energy_with_fermi_level_in_mid_gap_eV": 1.37, "growth_for_these_energies": {"favours_the_defect": "most", "chemical_potentials_from_elements_at_0_K_eV": {"Cu": 0.0, "Ba": -4.26}, "in_equilibrium_with": ["solid Cu₃SnS₄ from Alexandria"]}, "opposite_growth": {"chemical_potentials_from_elements_at_0_K_eV": {"Cu": 0.0, "Ba": -4.04}, "in_equilibrium_with": ["elemental Cu", "solid Ba₂SnS₄ from the Materials Project"], "adds_to_formation_energy_eV": 0.22}}, "structure": {"cell": {"a": 6.389, "c": 15.718}, "sites": [["Ba", "3a", 0.4261, 0, "1/3"], ["Cu", "6c", 0.0635, 0.4321, 0.4214], ["Sn", "3b", 0.2945, 0, "5/6"], ["S", "6c", 0.0601, 0.5582, 0.0469], ["S", "6c", 0.1124, 0.7653, 0.502]], "relaxed_in": "r²SCAN", "starting_structure": "a calculated one from the Materials Project"}, "ground_state": {"method": "r²SCAN", "program": "our DFT code", "energy_above_hull_meV_per_atom": 0, "magnetic_order": "none"}, "notes_on_the_results": {"notes": ["Aligned by the mean electrostatic potential, HSE06's valence-band top lies 0.64 eV below r²SCAN's, and its conduction-band bottom 0.19 eV above r²SCAN's, whose gap is 0.77 eV with the supercell's settings. These values leave out spin–orbit coupling, which narrows the ground state's gap by 0.02 eV. Unless it is said below, a deep level stays put while those edges move, so its depth changes by that edge's shift.", "The level (0/−1) is shallow: no deeper state of its hole was found by a search that began in PBEsol, and a hydrogen-like model with a calculated band mass of 0.7 free-electron masses binds it by roughly 0.07 eV.", "At a charge of −1, it has 3 S at 2.22 to 2.35 Å and 2 Cu at 2.48 to 3.67 Å, where Ba had 8 S at 3.21 to 3.32 Å and 6 Cu at 3.47 to 3.87 Å (of which 4 Cu are now 3.69 to 5.59 Å away and 5 S are now 3.93 to 5.03 Å away), and lies 1.9 Å off the site.", "At a charge of −3 it or the atoms near it can rearrange, but the best such structure that was found misses being stable by 0.07 eV where it comes nearest: it has 3 S at 2.24 to 2.34 Å and 3 Cu at 2.47 to 3.59 Å, where Ba had 8 S at 3.21 to 3.32 Å and 6 Cu at 3.47 to 3.87 Å (of which 3 Cu are now 4.08 to 4.38 Å away and 5 S are now 3.62 to 4.75 Å away), and lies 1.6 Å off the site, and one S atom has moved 1.3 Å off its site.", "These further numbers aren't settled. At a charge of −2 the search for a trapped hole found one that is bound by 0.70 eV, but only 23% of it lies on its leading atom. The distortion that traps the hole costs 0.13 eV, so that its light would peak at 0.78 eV.", "With the Fermi level at the valence-band top, the formation energy is 2.30 eV at a charge of +1. By these runs that charge is never stable, and in a larger cell the defect may not keep it.", "At a charge of −2, where it isn't stable, the last carriers may be the band's own, which only so small a cell holds near the defect. Only the nearest neighbours are listed, so longer bonds may be left out."], "on_the_method": {"known_error": "This sort of defect wasn't checked systematically, but donors' levels deeper than 0.1 eV were 0.4 eV from measured ones on average, and anion vacancies' 0.6 eV; formation energies were 0.5 eV off for Schottky and Frenkel pairs, nearly all in halides, and a like calculation of neutral oxygen vacancies was 0.8 eV off."}}, "run_times": {"this_property": ["Our DFT code, HSE06 single point with band energies (24 atoms, 36 k-points, bands at 1 k-point): 5.0 min on 16 vCPUs (AMD EPYC).", "Our DFT code, r²SCAN single point with band energies (24 atoms, 50 k-points, bands at 4 k-points): 34 s on 4 vCPUs (AMD EPYC).", "Our DFT code, r²SCAN DFPT Γ-point phonons, permittivity and Born charges with their ground state (24 atoms, 72 k-points, further k-points of its own for the field's response): 6.9 min on 16 vCPUs (Intel Xeon 6975P-C).", "pydefect, finite-size charge corrections, 25 runs: 2 to 5 s each on 4 vCPUs (AMD EPYC), summing to 64 s.", "Its runs, timed or not, include those on the perfect crystal, and any on an element, but not those behind its hull of competing phases."]}}